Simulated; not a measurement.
{"property": "core-level binding energies and their shifts (XPS)", "surface": "bare InP(110)", "species": "SiHCl3 (trichlorosilane), after a reaction on the surface. It is split into Cl2HSi (bonded to the surface's P) and Cl (bonded to the surface's In). Within the adsorbate 1 Si–Cl bond opened.", "structure_from": "r²SCAN+rVV10 in our DFT code relaxed it, after a search with a learned potential. That search was for the whole adsorbate and met this product on the way, so other products may lie lower, and the barrier to it wasn't calculated. In that functional it lies at -1.43 eV from the clean slab and the free adsorbate.", "series": ["Core levels of the products of the adsorption of the chlorosilanes on bare InP(110), changing the number of Cl"], "slab": "The slab was cut from the bulk crystal, with 5 atomic layers and a bare, relaxed back. The lowest 2 are held. Here its cell has 30 In, 30 P, Si, H and 3 Cl in all, on 1.47 nm², which makes 0.68 of the added species per nm².", "definition": "A binding energy is the energy that takes one electron out of that atom's core shell, with the other electrons relaxed and the nuclei held, as in the main line of an X-ray photoelectron spectrum (XPS). It counts from the clean face's vacuum level, with the substrate's own lines held where they are on the clean face, as spectra are aligned in practice. A measured spectrum counts from the sample's Fermi level, and so lies several eV lower, so it's the distances between the lines here, the substrate's included, that compare with one. A shift is this line less the other, so that a positive one is a higher binding energy. Its initial-state part is the change in the depth of the shell's Kohn–Sham level without a hole, and its final-state part is the rest, which is negative where the hole is better screened. Satellites, multiplets and vibrations are left out.", "method": "Plane-wave PAW DFT in VASP 6.6.1, in r²SCAN, HSE06 and PBEsol, all on that one structure, with a cutoff of 450 eV, real-space projectors, Gaussian smearing of 0.05 eV, a shifted 2×2 mesh, and the Coulomb kernel cut off across the vacuum. The PAW files are In_d, P_GW, Si_GW, H and Cl_GW. Each energy is the difference of two self-consistent total energies, with and without the hole (ΔSCF). The hole is spherical and has no spin, and the rest of the core is frozen. The runs have no spin. The electron leaves the slab. Our own classical correction turns the thin slab, with a hole in every cell, into a thick solid with one hole. It treats the hole as a charge in a layered dielectric (after Komsa and Pasquarello, Phys. Rev. Lett. 110, 095505, 2013), whose permittivity is the slab's own answer to a field in r²SCAN. With a hole the bands' fillings are held, with few or no empty bands, so VASP's warnings of too few bands and of their order are expected. The energy is minimised until a step gains under 3 meV, or for at most 16 steps (twice, if those still gain over 30), in PBEsol from the ground state's orbitals, and then in each other functional from the last one's. That aims at the state which grows out of the ground state, though where the hole pulls an empty level down, electrons can drift into it. HSE06 took one point of that mesh, plus r²SCAN's change from there to the whole mesh. Charges are Bader's, from critic2, and count the hole's own. They're only a rough guide to a shift, since a hole makes its atom's basin swell, and the border between two atoms of one element moves easily. So a species' gain of Bader electrons overstates what the hole draws from the slab, most of all where its atom is bonded to the surface. A bond here is a distance within about 0.4 Å of the sum of two covalent radii. For H that is 0.3 Å, so a line's fragment may be named without an H that bridges to the surface.", "scale": "The calculation gives only differences, so each functional is made to match one measured line of each element, which no shift depends on: Si 2p3/2 at 107.1 eV in SiH4 gas (our estimate from the 107.3 eV that Ozaki et al., 2016 give for Si 2p, which we take for the doublet's centre); Cl 2p3/2 at 207.39 eV in HCl gas (as given by Beach, 1985); In 3d5/2 at 443.9 eV from the Fermi level in indium (as given by the X-Ray Data Booklet), with HSE06 made to match r²SCAN on InMe3 gas instead; P 2p3/2 at 137.04 eV in PH3 gas (our estimate from the 136.87 eV of Perry et al., 1974, on a later calibration). ", "known_errors": "Our lab check was on bare and ended faces of Si, Ge, diamond and SiC, small organic molecules on Si and Ge, and bare III–V faces. r²SCAN missed 31 measured shifts between two lines of one element in one sample by 0.12 eV on average, or 25% of their mean size (HSE06 by 0.12 eV and PBEsol by 0.14 eV), and by 0.6 at most, and had the right sign in 24 of the 25 of 0.2 eV or more. It missed 6 distances between lines of unlike elements by 0.17 eV on average, or 0.06% (HSE06 by 0.16 eV and PBEsol by 0.24 eV), and by 0.3 at most. In a change of those from one species or surface to another it missed by 0.23 eV, or 25% of the changes' mean size. That met our own marks. It had no case like this one, with such a species on this sort of substrate, so these values' errors may be larger. The scale of In is set in a metallic crystal, and carries over to other materials less well. On such scales r²SCAN's binding energies of gases were off from measurements by -0.1 to +0.1 eV for Sn, -1.2 to -0.3 eV for Ti, -1.1 to -0.3 eV for Cr, +0.3 to +0.4 eV for Fe and +0.2 to +0.9 eV for Co (at most 0.3%), and no other element was tested. A distance between such a line and another element's has that error too, and shifts between like compounds should be surer. On the molecules by which we chose the PAW files, r²SCAN's shifts differed on average from those of all-electron PySCF, whose whole core relaxes, by 0.18 eV for Si (7%; 6 molecules; 0.11 eV in the final-state part alone), 0.09 eV for Cl (3%; 7 molecules; 0.03 eV in the final-state part alone), 0.04 eV for In (2%; 3 molecules; 0.08 eV in the final-state part alone) and 0.25 eV for P (7%; 6 molecules; 0.10 eV in the final-state part alone). In tests on a few insulators and semiconductors, a line moved by 0.03 eV on average and 0.16 at most with the holes twice as far apart, at the same coverage (21 holes, in PBEsol); by 0.03 eV on average and 0.10 at most with a thicker slab (9 holes, in PBEsol); by 0.01 eV on average and 0.08 at most with a finer k-mesh (15 holes, in PBEsol); by 0.03 eV on average and 0.13 at most with a cutoff of 600 eV and exact projectors (9 holes, in r²SCAN). Between our thin slabs of one compound, the distance of the substrate's own lines from each other varies by up to about 0.4 eV (0.7 in SrTiO₃). No shift of a surface species from a free molecule was checked against measurements, and such a one also has the error of the face's vacuum level. The lines are for this coverage, and include the field of the species in the other cells. In three PBEsol tests outside metals, a quarter of the coverage moved a line by 0.14 to 0.37 eV, or 14 to 27% of the species' change to the vacuum level. A line also depends on its structure: bonds 0.02 Å shorter moved one molecule's Hf 4f by 0.22 eV.", "substrate": {"about": "Its own lines are of a hole on one atom near the clean slab's middle, which is only 4 Å under its outermost atoms, moved by their initial-state shifts to the mean of that element's atoms there.", "binding_energy_eV": {"In 3d5/2": {"r²SCAN": 449.21, "HSE06": 449.18, "PBEsol": 449.12}, "P 2p3/2": {"r²SCAN": 133.32, "HSE06": 133.34, "PBEsol": 133.51}}, "electronic_permittivity_in_the_slab's_middle_in_r²SCAN": 9.9, "change_of_the_vacuum_level_from_the_clean_face's_in_r²SCAN_eV": 0.22}, "lines": [{"line": "Si 2p3/2", "atom": "Si1", "which_is": "Si in Cl2HSi, bonded to H and 2 Cl, and to P of the surface", "atoms_like_it_with_itself": 1, "bond_lengths_ang": {"H": [1.47], "Cl": [2.07, 2.08], "surface P": [2.2]}, "height_over_the_clean_face's_outermost_heavy_atom_ang": 1.4, "binding_energy_eV": {"r²SCAN": 107.29, "HSE06": 107.34, "PBEsol": 107.08}, "shifts": [{"from": "free SiHCl3's Si bonded to H and 3 Cl", "eV": {"r²SCAN": -2.26, "HSE06": -2.26, "PBEsol": -2.3}, "initial-state_part_in_r²SCAN_eV": -0.1, "final-state_part_in_r²SCAN_eV": -2.16}], "in_r²SCAN": {"bader_charge_without_and_with_the_hole_e": [2.56, 1.41], "species'_gain_of_bader_electrons_with_the_hole": 1.11, "correction_for_the_hole's_images_already_included_eV": 2.19}}, {"line": "Cl 2p3/2", "atom": "Cl2", "which_is": "Cl, bonded to In of the surface", "atoms_like_it_with_itself": 1, "bond_lengths_ang": {"surface In": [2.38]}, "height_over_the_clean_face's_outermost_heavy_atom_ang": 1.7, "binding_energy_eV": {"r²SCAN": 202.61, "HSE06": 202.56, "PBEsol": 202.64}, "shifts": [{"from": "free SiHCl3's Cl bonded to Si", "eV": {"r²SCAN": -3.99, "HSE06": -4.04, "PBEsol": -3.95}, "initial-state_part_in_r²SCAN_eV": -1.82, "final-state_part_in_r²SCAN_eV": -2.17}], "in_r²SCAN": {"bader_charge_without_and_with_the_hole_e": [-0.64, 0.06], "species'_gain_of_bader_electrons_with_the_hole": 0.26, "correction_for_the_hole's_images_already_included_eV": 2.24}}, {"line": "Cl 2p3/2", "atom": "Cl3", "which_is": "Cl in Cl2HSi, bonded to Si", "atoms_like_it_with_itself": 2, "bond_lengths_ang": {"Si": [2.07]}, "height_over_the_clean_face's_outermost_heavy_atom_ang": 1.6, "binding_energy_eV": {"r²SCAN": 205.05, "HSE06": 205.0, "PBEsol": 204.94}, "shifts": [{"from": "free SiHCl3's Cl bonded to Si", "eV": {"r²SCAN": -1.56, "HSE06": -1.6, "PBEsol": -1.65}, "initial-state_part_in_r²SCAN_eV": 0.42, "final-state_part_in_r²SCAN_eV": -1.98}], "in_r²SCAN": {"bader_charge_without_and_with_the_hole_e": [-0.75, -0.03], "species'_gain_of_bader_electrons_with_the_hole": 0.35, "correction_for_the_hole's_images_already_included_eV": 2.24}}, {"line": "In 3d5/2", "atom": "In4", "which_is": "surface In bonded to 3 P, and to Cl of the species", "atoms_like_it_with_itself": 1, "bond_lengths_ang": {"P": [2.51, 2.55, 2.67], "species Cl": [2.38]}, "height_over_the_clean_face's_outermost_heavy_atom_ang": -0.3, "binding_energy_eV": {"r²SCAN": 449.31, "HSE06": 449.28, "PBEsol": 449.21}, "shifts": [{"from": "the substrate's own line", "eV": {"r²SCAN": 0.1, "HSE06": 0.1, "PBEsol": 0.09}, "initial-state_part_in_r²SCAN_eV": -0.21, "final-state_part_in_r²SCAN_eV": 0.31}], "in_r²SCAN": {"bader_charge_without_and_with_the_hole_e": [1.09, 1.28], "correction_for_the_hole's_images_already_included_eV": 2.04}}, {"line": "P 2p3/2", "atom": "P5", "which_is": "surface P bonded to 3 In, and to Si of the species", "atoms_like_it_with_itself": 1, "bond_lengths_ang": {"In": [2.57, 2.59, 2.67], "species Si": [2.2]}, "height_over_the_clean_face's_outermost_heavy_atom_ang": -0.4, "binding_energy_eV": {"r²SCAN": 134.03, "HSE06": 134.06, "PBEsol": 134.14}, "shifts": [{"from": "the substrate's own line", "eV": {"r²SCAN": 0.71, "HSE06": 0.72, "PBEsol": 0.63}, "initial-state_part_in_r²SCAN_eV": 0.34, "final-state_part_in_r²SCAN_eV": 0.37}], "in_r²SCAN": {"bader_charge_without_and_with_the_hole_e": [-1.2, -1.13], "correction_for_the_hole's_images_already_included_eV": 2.05}}], "agreement_of_the_functionals": {"shifts_whose_sign_they_agree_on": 4, "shifts_whose_sign_they_disagree_on": 0, "other_shifts_within_0.1_eV_of_zero_in_one_or_more": 1, "their_mean_span": "0.07 eV, or 4% of the shifts' mean size"}, "clean_face's_top_atoms'_binding_energies_in_r²SCAN_eV": ["P bonded to 3 In, 0.0 Å deep: 133.15", "In bonded to 3 P, 0.7 Å deep: 449.51"], "structure": {"about": "In Å, with z along the outward normal. The atoms with lines are numbered, and the rest of the species and the slab's nearest atoms follow.", "cell_ang": [[12.486, 0.0, 0.0], [0.0, 11.772, 0.0], [0.0, 0.0, 22.0]], "atoms": ["Si1 0.00 0.00 0.00", "Cl2 1.91 -3.92 0.29", "Cl3 1.68 1.22 0.12", "In4 2.36 -2.66 -1.69", "P5 0.07 -1.28 -1.79", "H -0.04 -0.75 1.26", "Cl -1.65 1.26 0.08", "P 4.25 -1.04 -1.40", "P 2.15 -4.19 -3.71", "In -2.23 -2.39 -2.09", "In 0.07 0.31 -3.84", "In -2.00 3.51 -2.03", "In 2.12 3.53 -2.00"]}, "run_times": ["the ground state of a slab in VASP, in PBEsol and then r²SCAN, with its answer to a field (65 atoms): 836 s on 16 vCPUs (Intel Xeon).", "the ground state of a slab in VASP, in PBEsol and then r²SCAN and then HSE06 (65 atoms): 1,259 s on 16 vCPUs (Intel Xeon).", "a core hole of a slab in VASP, in PBEsol and then r²SCAN, 5 runs (65 atoms): 349 to 701 s each on 16 vCPUs (AMD EPYC, Intel Xeon).", "a core hole of a slab in VASP, in PBEsol and then r²SCAN and then HSE06, 5 runs (65 atoms): 743 to 1,178 s each on 16 vCPUs (AMD EPYC, Intel Xeon)."]}